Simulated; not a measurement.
{"formula": "Ag2B2SeS3", "space_group": "C2", "property": "barrier to an ion's migration", "of": {"ion": "Ag", "charge": 1, "mechanism": "vacancy", "path": "the easiest"}, "method": {"name": "r²SCAN in a supercell, on paths from nudged elastic bands in the learned potential PET-MAD", "program": "The DFT code, with UPET 0.3.1 and ASE 3.30 for the paths", "known_error": "For vacancies of singly charged cations in eleven crystals in our tests, plain r²SCAN missed measured barriers by 0.1 eV on average, and at worst by 0.3 eV."}, "notes": ["The barrier is the least energy, above the lowest form of one isolated vacancy, at which the hops that were found join into an endless path. The energy to make the vacancy, its binding to other defects, and zero-point motion are left out.", "The supercell has 48 atoms and repeats every 9.8 Å, with the crystal's lattice held. The vacancy is made by removing Ag⁺, against a uniform background charge, so no polaron goes with it.", "The potential's own figures and the size corrections come from structures that the learned potential PET-MAD relaxed and DFT didn't. The potential was trained on r²SCAN, and has no notion of charge.", "Each energy has its own size correction, for the strain between the defect and its periodic copies, which the potential finds in a cell of 288 atoms.", "The search follows a limited number of forms and hops, and can miss a lower path.", "Fixed settings of the search for hops, unless a run says otherwise: BFGS relaxes the defect's forms to 0.015 eV/Å or for 150 steps, whichever comes first. Each hop is first relaxed halfway along, in up to 5 of the roomiest ways past the atoms in between. Only hops that may bear on a barrier, and a few more, get a band, by one of those ways. Another way gets one only if its middle lies below that band's top, so a lower way can be missed. A band starts with 5 to 9 images between its ends, and has springs of 1 eV/Å² and the improved tangent. FIRE moves it to 0.3 eV/Å or for 25 steps, and then, with its top image climbing and looser limits for the others, to 0.04 eV/Å or for 80 steps. A band that passes a resting place is split there. A top image that hasn't settled is then moved on its own, by BFGS. A hop is given up if its ends relax to other places, if over 0.12 eV/Å is left on its top image, or if an atom jumps over 2.2 Å between images. In a larger cell BFGS relaxes each form and saddle to 0.01 eV/Å or for 110 steps, with a saddle kept from moving along its unstable mode, or along its band if none is found. It counts as lost there if its fastest atom's distance to one of its 4 nearest neighbours changes by over 0.3 Å. Any band still running 120 minutes into the search is stopped, and so is any relaxation at 180 minutes.", "Fixed settings of the denser bands in PET-MAD: up to 12 hops that still have no saddle, and may decide the easiest path or the barrier that was asked for, get such bands from two starts, and keep the lower. Those have 7 to 35 images between their ends, whatever number the run has set, and springs of 5 eV/Å². FIRE moves them whole for up to 250 steps, and only then do their top images climb, by BFGS. They are given up 220 minutes into the search, and in this potential the search's other two limits on time are 180 minutes longer than usual.", "Fixed settings of DFT's correction of a hop: it takes up to 10 quasi-Newton steps, which start from the potential's force constants and move no atom over 0.2 Å. They end once the next is predicted to change the energy by under 0.02 eV, or 0.06 after the last that is allowed, and that change is added. A saddle whose first forces reach 0.15 eV/Å (rms) is also tested by a step off it, if any step is left.", "The remaining notes are on the crystal's structure and ground state.", "r²SCAN puts Cu's and Ag's filled d levels too high, so such a compound's gap is typically 0.6 to 1.1 eV too narrow, and can close."], "values": {"barrier_eV": 0.27, "path_crosses_the_crystal": "along b", "hops_calculated_in_DFT": [{"between": "two Ag sites", "length_Å": 3.34, "saddle_above_the_lowest_form_eV": 0.27}], "neighbours_of_the_moving_ion": {"at_the_limiting_saddle": "2 S at 2.39 to 2.52 Å and 1 Se at 2.52 Å", "nearest_other_atom_there": "S at 2.92 Å", "nearest_S_there_had_they_not_moved": "2.25 to 2.58 Å", "nearest_S_when_it_is_on_its_lattice_site": "3 at 2.53 to 2.63 Å"}, "size_correction_in_the_barrier_eV": -0.02, "by_the_learned_potential_alone": {"barrier_eV": 0.31, "energies_along_the_limiting_hop_without_size_correction_eV": [0.0, 0.1, 0.23, 0.33, 0.27, 0.11, 0.0], "limiting_hop_bows_by_Å": 0.3}}, "structure": {"cell": {"a": 10.075, "b": 5.472, "c": 5.699, "beta": 121.21}, "sites": [["Ag", "4c", 0.1391, 0, 0.8991], ["B", "4c", 0.1289, 0.463, 0.3893], ["Se", "2a", 0, 0.6348, 0], ["S", "2b", 0, 0.296, 0.5], ["S", "4c", 0.2593, 0.2235, 0.3529]], "relaxed_in": "r²SCAN", "starting_structure": "a guess, made by putting other elements into a known structure and scaling its cell"}, "ground_state": {"method": "r²SCAN", "program": "dft", "energy_above_hull_meV_per_atom": 83, "magnetic_order": "none"}, "notes_on_the_results": {"notes": ["For the vacancy, DFT's energy is that of a structure which the potential relaxed and DFT didn't, since DFT's forces on it were already small.", "On the potential's vacancy and saddle, r²SCAN found forces of 0.07 eV/Å (rms). Relaxing the saddle in r²SCAN moved atoms by up to 0.08 Å. That took 1 step for the saddle.", "Of 4 candidate hops, the potential has a finished band for 3. With no correction for the cell's size, it has the limiting hop's top at 0.33 eV. The lowest hops that this calculation left to the potential are one of 3.54 Å in the ac plane, with its top at 0.47 eV; one of 3.92 Å in the ac plane, at 0.51 eV. Those with no finished band include one of 5.47 Å along b, whose roughly relaxed middle lies at 1.41 eV.", "By the potential alone, on structures that it relaxed and with its size corrections, joining hops into one network in the ab plane takes 0.09 eV more than its own easiest path.", "Joining hops into one network in all three directions takes 0.45 eV, by a calculation that rests partly on structures which only the potential relaxed.", "In the supercell the potential has 0.33 eV for the saddle that limits its own easiest path, and on the same structures, with no atom moved, a second potential, PET-OMat, has 0.25 eV."]}, "run_times": {"this_property": ["The learned potential PET-MAD, relaxations and nudged elastic bands for a vacancy's hops, then single points of the smaller cell in PET-OMat (47 atoms, at least 3 paths, minima and saddles relaxed again with 287 atoms): 4.9 min on 16 vCPUs (AMD EPYC).", "The learned potential PET-MAD, finite-difference Hessian to precondition DFT's steps, 2 runs (47 atoms): 37 to 40 s each on 4 vCPUs (AMD EPYC).", "r²SCAN single point, 3 runs (47 atoms, 1 k-point, charged cell): 12 to 14 s each on 4 vCPUs (AMD EPYC), summing to 39 s.", "Together these used 86 vCPU-minutes."]}}